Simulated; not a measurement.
{"formula": "Sr2GeSe2S2", "space_group": "P2_1/m", "property": "electric field gradients and quadrupole couplings", "method": {"name": "r²SCAN+rVV10", "program": "dft", "known_error": "In our tests on 74 crystals, 83 quadrupole couplings of various elements lay typically 10% from the measured ones, and within 25% four times in five, though small ones can be far off."}, "notes": ["The gradients are for atoms at rest. Vzz is the tensor's principal value of largest size. A coupling is the size of eQVzz/h, for the isotope's tabulated quadrupole moment Q (Stone, IAEA, INDC(NDS)-0833, 2021). A site's number counts its element's sites in the structure's order.", "The remaining notes are on the crystal's structure and ground state.", "The gap in r²SCAN+rVV10 is typically 20 to 30% too narrow, by our tests."], "caution": "Some of these results are doubtful; see the notes after them.", "structure": {"cell": {"a": 6.89, "b": 6.706, "c": 8.326, "beta": 107.73}, "sites": [["Sr", "2e", 0.2238, 0.25, 0.0563], ["Sr", "2e", 0.238, 0.25, 0.558], ["Ge", "2e", 0.7744, 0.25, 0.196], ["Se", "2e", 0.5908, 0.25, 0.3908], ["Se", "2e", 0.5983, 0.25, 0.9079], ["S", "4f", 0.0096, 0.0029, 0.7471]], "relaxed_in": "r²SCAN+rVV10", "starting_structure": "a guess, made by putting other elements into another crystal's structure, and relaxing or resizing it with learned potentials"}, "values": {"sites": {"Sr1": {"Vzz_1e21_V_per_m2": -3.6, "asymmetry": 0.25, "isotope": "87Sr", "quadrupole_coupling_size_MHz": 26.5, "highest_NQR_line_MHz": 4.4}, "Sr2": {"Vzz_1e21_V_per_m2": 2.66, "asymmetry": 0.91, "isotope": "87Sr", "quadrupole_coupling_size_MHz": 19.6, "highest_NQR_line_MHz": 3.04}, "Ge": {"Vzz_1e21_V_per_m2": 1.7, "asymmetry": 0.1, "isotope": "73Ge", "quadrupole_coupling_size_MHz": 8.07, "highest_NQR_line_MHz": 1.34}, "Se1": {"Vzz_1e21_V_per_m2": 33.2, "asymmetry": 0.07}, "Se2": {"Vzz_1e21_V_per_m2": 34.2, "asymmetry": 0.06}, "S": {"Vzz_1e21_V_per_m2": 12.9, "asymmetry": 0.07, "Vzz_axis": "towards a neighbouring Ge", "isotope": "33S", "quadrupole_coupling_size_MHz": 21.7, "highest_NQR_line_MHz": 10.8}}}, "ground_state": {"method": "r²SCAN+rVV10", "program": "dft", "energy_above_hull_meV_per_atom": 0, "magnetic_order": "none"}, "notes_on_the_results": {"notes": ["Among the atoms of S, Vzz lies along 2 different directions.", "By Löwdin's projections, S's p orbital along the axis of Vzz holds 1.31 electrons, and the two across it 1.68 each on average. These counts move charge from anions to cations, so they compare only between sites with like neighbours, and to about 0.03 electron. In our tests such counts followed large changes of a gradient, but not always those of about 10%.", "Where the asymmetry is near 1, Vzz's sign and axis say little."]}, "run_times": {"this_property": ["r²SCAN+rVV10 single point with electric field gradients (14 atoms, 96 k-points): 15 s on 16 vCPUs (AMD EPYC).", "r²SCAN+rVV10 single point (14 atoms, 96 k-points): 16 s on 16 vCPUs (AMD EPYC).", "Together these used 8.3 vCPU-minutes."]}}